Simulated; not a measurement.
{"formula": "SrBiSbO6", "space_group": "P-31c", "property": "band gap under pressure", "method": {"name": "r²SCAN, from cells of slightly less and more volume with the shape and atoms relaxed, at 0 K", "program": "dft", "known_error": "In our tests of r²SCAN on nine mostly stiff crystals without moments, the gap's dE/d ln V was on average 1.0 eV from the measured one and its dE/dP 7 meV per GPa, though a soft crystal's error per GPa can be many times that."}, "notes": ["The slopes leave out spin–orbit coupling, which can change them.", "The remaining notes are on the crystal's structure and ground state.", "The gap in r²SCAN is typically 20 to 30% too narrow, by our tests."], "values": {"gap_slope_with_pressure_meV_per_GPa": 35.5, "gap_slope_with_log_volume_eV": -2.87, "least_direct_gap_slope_with_log_volume_eV": -3.17, "hydrostatic_bulk_modulus_GPa": 80.9}, "structure": {"cell": {"a": 5.435, "c": 10.744}, "sites": [["Sr", "2b", 0, 0, 0], ["Bi", "2c", "1/3", "2/3", 0.25], ["Sb", "2d", "2/3", "1/3", 0.25], ["O", "12i", 0.0151, 0.3814, 0.6445]], "relaxed_in": "r²SCAN", "starting_structure": "a calculated one from the Alexandria database"}, "ground_state": {"method": "r²SCAN", "program": "dft", "energy_above_hull_meV_per_atom": 14, "band_gap_eV": 2.3, "band_gap_with_spin_orbit_eV": 2.33, "magnetic_order": "none"}, "notes_on_the_results": {"notes": ["With 2% less and more volume (steps of 0.02 in ln V), and the shape and atoms relaxed, the pressure changes by +1.70 and −1.54 GPa, which is a bulk modulus of 80.9 GPa. Each 1% of volume changes a by 0.15% and c by 0.71%.", "The r²SCAN gap changes by +58 meV when squeezed and by −57 meV when stretched, so dE/d ln V is −2.87 eV and dE/dP is 35.5 meV per GPa.", "The least direct gap changes by +64 meV when squeezed and by −63 meV when stretched, so its dE/d ln V is −3.17 eV and its dE/dP is 39.2 meV per GPa."]}, "run_times": {"this_property": ["r²SCAN relaxation in a fixed cell, 5 runs (18 atoms, 196 k-points): from 10 s (1 step) to 18 s (3 steps) on 16 vCPUs (AMD EPYC), summing to 66 s.", "r²SCAN single point with band energies, 3 runs (18 atoms, 48 k-points, bands at 32 k-points): 15 to 16 s each on 4 vCPUs (AMD EPYC), summing to 47 s.", "Together these used 21 vCPU-minutes."]}}